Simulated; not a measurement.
{"formula": "Sc2In4O9", "space_group": "P-3c1", "property": "point defect", "of": {"defect": "Sn on In's site", "site": ["In", "4d", "1/3", "2/3", 0.3096]}, "method": {"name": "DD-RSH-CAM supercell at one k-point, with the atoms held where r²SCAN left them after a search in PBEsol, and corrected for its size", "program": "VASP 6.6.1, with our DFT code for the band gap and the permittivities, and pydefect 0.10.1 for the correction", "known_error": "Seventeen donors' levels were 0.19 eV from measured ones on average, but the six deeper than 0.1 eV were 0.4 off and the worst 1.7."}, "notes": ["Charges from +1 to −1 were calculated, in a supercell of 120 atoms whose images lie 10.9 Å apart. There, at one mean-value k-point, away from Γ, VASP relaxed twelve defect structures with PBEsol, and then, with r²SCAN, the best at each charge that the defect held. A relaxation stops, often at its first step in the second functional, once it is predicted to gain under 4 meV more in the first or 8 meV in the second, and that gain is counted. One that runs out of steps may have up to 50 meV left. The size correction (after Kumagai and Oba) uses a static permittivity of 13.3 to 15.8 by axis. Of two sites it is on the one that is lowest at a charge of +1, by 0.07 eV in PBEsol. Its other charges were started only there, and on another site its levels may differ.", "Only the nearest neighbours are listed, so longer bonds may be left out.", "The remaining notes are on the crystal's structure and ground state.", "The gap in r²SCAN is typically 20 to 30% too narrow, by our tests."], "caution": "Some of these results are doubtful; see the notes after them.", "values": {"host_band_gap_eV": 5.05, "stable_charges": [1, 0], "transition_levels": [{"charges": "+1/0", "above_valence_band_eV": 5.03, "below_conduction_band_eV": 0.02, "kind": "shallow donor"}]}, "structure": {"cell": {"a": 5.441, "c": 14.524}, "sites": [["Sc", "4c", 0, 0, 0.1448], ["In", "4d", "1/3", "2/3", 0.0233], ["In", "4d", "1/3", "2/3", 0.3096], ["O", "6f", 0.2903, 0, 0.25], ["O", "12g", 0.0359, 0.3604, 0.9161]], "relaxed_in": "r²SCAN", "starting_structure": "a calculated one from the Alexandria database"}, "ground_state": {"method": "r²SCAN", "program": "our DFT code", "energy_above_hull_meV_per_atom": 41, "magnetic_order": "none"}, "notes_on_the_results": {"notes": ["VASP then ran DD-RSH-CAM on three of the defect's structures and on the perfect cell, with the atoms held. Those are the states that were stable in r²SCAN or might become so, and the hybrid hasn't tested any other charge. The valence-band top is the perfect cell's highest level, moved by r²SCAN's step from its k-point to the true top, and the gap of 5.1 eV is DD-RSH-CAM's by our DFT code. DD-RSH-CAM's share of exact exchange falls from 100% at short range to 23% at long range, which is the inverse of the crystal's electronic permittivity, and is half way between at 0.3 Å.", "As the Fermi level rises through the gap, the defect's charge goes from +1 to 0. (+1/0) is shallow: no deeper state of its electron was found, and a hydrogen-like model with a calculated band mass of 0.32 free-electron masses binds it by roughly 0.022 eV. No negative state was found to be stable in the gap (though the crossing (+1/−1) lies only 0.07 eV inside the conduction band).", "Counting from the valence-band top, the study from r²SCAN's energies, in HSE06's gap of 4.0 eV, has (+1/0) shallow, about 0.022 eV from the conduction-band bottom by a hydrogen-like model.", "At a charge of +1, it has 6 O at 2.05 to 2.14 Å, where In had 6 O at 2.13 to 2.26 Å.", "In DD-RSH-CAM some of the charge is in a band at a charge of 0, so that state is left out.", "At a charge of −1 the extra electrons spread widely from each of the search's usual starting structures that settled in PBEsol, whose conduction band lies too low. So four distorted starting structures were relaxed again at a k-point where that band lies 0.85 eV higher. The lowest structure that kept those electrons localised was relaxed in r²SCAN at the usual k-point, and kept them there too.", "These further numbers aren't settled. A state at a charge of 0 isn't counted, since some of the charge is in a band. If it is counted, then by DD-RSH-CAM's own states, at +1, 0 and −1, (+1/0) lies 0.11 eV inside the conduction band. The energy of so spread an electron depends on the cell. At its one k-point, the perfect crystal's lowest empty level lies 0.64 eV above the conduction-band bottom, and the electron gains up to 0.36 eV by exchange with itself.", "A shallow level's depth isn't the hybrid's own, since the model takes its mass and permittivity from the study in r²SCAN. In our tests on nine oxides of Zn, Cd or main-group metals, DD-RSH-CAM's gap was always wider than the measured one, by 0.7 eV on average. So this gap may be too wide, and levels may lie nearer one edge or both than is given."]}, "run_times": {"this_property": ["Our DFT code, r²SCAN DFPT permittivity and Born charges with their ground state (30 atoms, 36 k-points, further k-points of its own for the field's response): 37 s on 16 vCPUs (AMD EPYC).", "Our DFT code, RPA@r²SCAN dielectric matrix at one q-point with its ground state (30 atoms, 4 k-points, 1,553 empty bands, 150 eV screening cutoff): 59 s on 16 vCPUs (AMD EPYC).", "Our DFT code, DD-RSH-CAM single point (30 atoms, 36 k-points): 61 s on 16 vCPUs (Intel Xeon 6975P-C).", "Our DFT code, DD-RSH-CAM's screened stand-in single point with band energies (30 atoms, 36 k-points, bands at 2 k-points): 2.9 min on 16 vCPUs (Intel Xeon).", "Our DFT code, r²SCAN single point (30 atoms, 36 k-points): 14 s on 4 vCPUs (Intel Xeon).", "Our DFT code, HSE06 single point with band energies (30 atoms, 36 k-points, bands at 2 k-points): 3.5 min on 16 vCPUs (Intel Xeon).", "Our DFT code, r²SCAN single point with band energies (30 atoms, 54 k-points, bands at 4 k-points): 11 s on 4 vCPUs (Intel Xeon 6975P-C).", "Our DFT code, r²SCAN DFPT Γ-point phonons, permittivity and Born charges with their ground state (30 atoms, 36 k-points, further k-points of its own for the field's response): 2.0 min on 16 vCPUs (Intel Xeon).", "pydefect, finite-size charge corrections, 19 runs: 2 to 4 s each on 4 vCPUs, summing to 48 s.", "Its runs, timed or not, include those on the perfect crystal, and the semilocal search for the defect's structures."]}}